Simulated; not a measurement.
{"formula": "Cs2HfF6", "space_group": "P-3m1", "property": "point defect", "of": {"defect": "Ba on Cs's site"}, "method": {"name": "r²SCAN supercell at one k-point, searched from several starting structures in PBEsol, relaxed in VASP, given its energies by single points in our DFT code, corrected for its size, and set against HSE06's band edges", "program": "VASP 6.6.1 for the supercells' structures, with our DFT code for their energies, our DFT code for the band edges and the permittivity, and pydefect 0.10.1 for the correction", "known_error": "Twenty donors' levels were 0.15 eV from measured ones on average, but the seven deeper than 0.1 eV were 0.4 off and the worst 1.4; formation energies were 0.5 eV off for Schottky and Frenkel pairs, nearly all in halides, and a like calculation of neutral oxygen vacancies was 0.8 eV off. All those tests but the oxygen vacancies' had VASP's energies for the supercells, and not our DFT code's. The cells weren't relaxed again in our DFT code, which would usually change the energies only slightly. A capture's relaxation and emission peak are more sensitive to that."}, "notes": ["Charges from +1 to −1 were calculated, in a supercell of 54 atoms whose images lie 10.0 Å apart. There, at one mean-value k-point, away from Γ, VASP relaxed eleven defect structures with PBEsol, and then, with r²SCAN, the best at each charge that the defect held. A relaxation stops, often at its first step in the second functional, once it is predicted to gain under 4 meV more in the first or 8 meV in the second, and that gain is counted. One that runs out of steps may have up to 50 meV left. The size correction (after Kumagai and Oba) uses a static permittivity of 7.2 to 7.5 by axis.", "The remaining notes are on the crystal's structure and ground state.", "The gap of a halide in r²SCAN is typically 25 to 35% too narrow, by our tests."], "caution": "Some of these results are doubtful; see the notes after them.", "structure": {"cell": {"a": 6.382, "c": 4.982}, "sites": [["Cs", "2d", "1/3", "2/3", 0.3033], ["Hf", "1a", 0, 0, 0], ["F", "6i", 0.1514, 0.8486, 0.7778]], "relaxed_in": "r²SCAN", "starting_structure": "a measured one from the Crystallography Open Database"}, "values": {"host_band_gap_eV": 9.58, "stable_charges": [1, 0], "further_charges_may_be_stable": true, "transition_levels": [{"charges": "+1/0", "above_valence_band_eV": 7.46, "below_conduction_band_eV": 2.12, "kind": "electron localised at the defect"}], "formation_energy_with_fermi_level_at_valence_band_top_eV": {"+1": -6.58, "0": 0.88, "-1": 10.85}, "formation_energy_with_fermi_level_in_mid_gap_eV": -1.79, "growth_for_these_energies": {"favours_the_defect": "most", "chemical_potentials_from_elements_at_0_K_eV": {"Ba": -1.83, "Cs": -0.65}, "in_equilibrium_with": ["elemental Hf", "solid BaF₂ from the Materials Project", "solid Ba₂HfF₈ (structure by analogy)"]}, "unpaired_electrons": {"+1": 0, "0": 1}, "capture_of_a_carrier": {"charge_before": 0, "captures": "hole", "zero_phonon_line_eV": 7.45, "relaxation_energy_eV": 1.68, "mean_phonon_energy_meV": 46, "huang_rhys_factor": 36.7, "classical_barrier_to_nonradiative_capture_eV": 4.94, "emission_peak_if_radiative_eV": 5.77, "emission_width_at_300_K_eV": 0.78}}, "ground_state": {"method": "r²SCAN", "program": "our DFT code", "energy_above_hull_meV_per_atom": 0, "magnetic_order": "none"}, "notes_on_the_results": {"notes": ["Aligned by the mean electrostatic potential, HSE06's valence-band top lies 1.04 eV below r²SCAN's, and its conduction-band bottom 0.27 eV above r²SCAN's, whose gap is 8.27 eV with the supercell's settings. These values leave out spin–orbit coupling, which narrows the ground state's gap by 0.06 eV. Unless it is said below, a deep level stays put while those edges move, so its depth changes by that edge's shift.", "The formation energies and levels are from single points in our DFT code with r²SCAN, at the same k-point, on the structures that VASP relaxed: the perfect cell's and the defect's at charges of +1, 0 and −1, and also as the trapped electron distorts it. The elements' energies are our DFT code's too, as the chemical potentials are. The structures, the spins, the orbitals that decide which states count and the relaxation that follows a capture are VASP's. So are r²SCAN's own gap and band edges above, and the energy by which the perfect crystal traps a carrier, which therefore compares only roughly with the energies here.", "At the level (+1/0) the electron is localised on a single Hf (one with 6 F neighbours). Its energy is taken from the orbital that it fills, in the distorted cell with that orbital empty, since r²SCAN would spread it out, and moves with the conduction-band bottom from r²SCAN to HSE06. It isn't known whether the defect can turn negative, since no starting structure put a second electron into the first one's distortion.", "At a charge of +1, it has 12 F at 2.82 to 3.37 Å, where Cs had 12 F at 3.10 to 3.30 Å. At a charge of 0 the defect has the localised electron. 85% of its orbital is on one Hf. The Hf's 6 bonds to F, of 1.99 to 2.01 Å, lengthen by between 0.06 and 0.15 Å.", "At a charge of −1 it or the atoms near it can rearrange, but the best such structure that was found misses being stable by 0.40 eV where it comes nearest: it has 12 F at 2.63 to 3.35 Å, where Cs had 12 F at 3.10 to 3.30 Å, and 4 F atoms have moved 0.7 to 0.8 Å towards the defect's site.", "At a charge of 0 the defect can capture a hole from the valence-band top, which frees 7.45 eV. The atoms then move, by 5.6 amu^½ Å in mass-weighted distance, and give 1.68 eV to phonons, so the emission peaks at 5.77 eV. Of that relaxation, 0.56 eV is the correction for the cell's size, mostly for the ions' polarisation beyond it. The motion and its forces are only those within the cell. By the forces that set off that motion, the phonons' mean energy is 46 meV, and so the Huang–Rhys factor is 37. That makes the band 0.65 eV wide at half its height in the cold, and 0.78 eV at 300 K. The two states' parabolas cross 4.9 eV up, which is the classical barrier to capture without light. Any error in HSE06's gap passes into these energies. Stiff modes rule the phonons' mean energy, so the Huang–Rhys factor is a lower bound. The hole is taken from its band's edge, though by this method it first traps itself in this crystal, by 1.89 eV, which would lower the zero-phonon line by as much. In our tests in GaN, this method's emission peaks were 0.15 to 0.9 eV too low.", "By this method an electron also traps itself in the perfect crystal, by 1.31 eV, so no more than the rest of its depth binds it to the defect.", "F₂ is taken as no richer than at 1000 K and 1 bar, and all else is at 0 K. With the Fermi level less than 6.58 eV above the valence-band top its energy is below zero, so it would form until it had pushed the Fermi level back.", "Only the nearest neighbours are listed, so longer bonds may be left out. HSE06 often makes so wide a gap too narrow, by a few tenths of an eV or, in the widest, by over 2 eV, so levels may lie further from one edge or both than is given, and one just inside the true gap may be missed. The edges' error also passes into the formation energies of charged states, and of those with a shallow or localised carrier.", "The remaining notes are on the crystal's structure and ground state.", "Learned potentials relaxed some other structures of this formula and put them higher, and DFT didn't calculate them, so one may still be lower."]}, "run_times": {"this_property": ["Our DFT code, r²SCAN single point (9 atoms, 60 k-points): 3 s on 4 vCPUs (Intel Xeon Platinum 8488C).", "Our DFT code, HSE06 single point with band energies (9 atoms, 36 k-points, bands at 2 k-points): 36 s on 16 vCPUs (Intel Xeon).", "Our DFT code, r²SCAN single point with band energies (9 atoms, 150 k-points, bands at 4 k-points): 8 s on 4 vCPUs (Intel Xeon 6975P-C).", "Our DFT code, r²SCAN DFPT Γ-point phonons, permittivity and Born charges with their ground state (9 atoms, 60 k-points, further k-points of its own for the field's response): 32 s on 4 vCPUs (AMD EPYC).", "pydefect, finite-size charge corrections, 17 runs: 2 to 4 s each on 4 vCPUs, summing to 45 s.", "Our DFT code, r²SCAN single point, 5 runs (54 atoms, 1 k-point): from 16 s to 79 s (spin-polarised) on 4 vCPUs (Intel Xeon), summing to 3.7 min.", "Our DFT code, r²SCAN single point with band energies (9 atoms, 150 k-points, bands at 16 k-points): 15 s on 4 vCPUs (Intel Xeon).", "Its runs, timed or not, include those on the perfect crystal, and any on an element, but not those behind its hull of competing phases."]}}